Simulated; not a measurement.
{"formula": "CaSnF6", "space_group": "R-3", "property": "point defect", "of": {"defect": "F vacancy"}, "method": {"name": "DD-RSH-CAM supercell at one k-point, with the atoms held where r²SCAN left them after a search in PBEsol, and corrected for its size", "program": "VASP 6.6.1, with our DFT code for the band gap and the permittivities, and pydefect 0.10.1 for the correction", "known_error": "Seven anion vacancies' levels were 0.2 eV from measured ones on average."}, "notes": ["Charges from +1 to −1 were calculated, in a supercell of 48 atoms whose images lie 10.0 Å apart. There, at one mean-value k-point, away from Γ, VASP relaxed seven defect structures with PBEsol, and then, with r²SCAN, the best at each charge that the defect held. A relaxation stops, often at its first step in the second functional, once it is predicted to gain under 4 meV more in the first or 8 meV in the second, and that gain is counted. One that runs out of steps may have up to 50 meV left. The size correction (after Kumagai and Oba) uses a static permittivity of 4.6 to 4.9 by axis.", "VASP then ran DD-RSH-CAM on three of the defect's structures and on the perfect cell, with the atoms held. Those are the states that were stable in r²SCAN or might become so, and the hybrid hasn't tested any other charge. The valence-band top is the perfect cell's highest level, moved by r²SCAN's step from its k-point to the true top, and the gap of 13.2 eV is DD-RSH-CAM's by our DFT code. These values leave out spin–orbit coupling, which hardly changes the ground state's gap. DD-RSH-CAM's share of exact exchange falls from 100% at short range to 52% at long range, which is the inverse of the crystal's electronic permittivity, and is half way between at 0.3 Å.", "In our tests on seven alkali halides, DD-RSH-CAM's gap was within 0.45 eV of the measured one in five, and 0.8 and 1.3 eV too wide in the two fluorides. So this gap may be too wide, and levels may lie nearer one edge or both than is given.", "The remaining notes are on the crystal's structure and ground state.", "The gap of a halide in r²SCAN is typically 25 to 35% too narrow, by our tests."], "caution": "Some of these results are doubtful; see the notes after them.", "values": {"host_band_gap_eV": 13.23, "stable_charges": [1, 0, -1], "transition_levels": [{"charges": "+1/0", "above_valence_band_eV": 9.23, "below_conduction_band_eV": 4.0}, {"charges": "0/-1", "above_valence_band_eV": 9.96, "below_conduction_band_eV": 3.27}]}, "structure": {"cell": {"a": 5.678, "c": 14.707}, "sites": [["Ca", "3a", 0, 0, 0], ["Sn", "3b", 0, 0, 0.5], ["F", "18f", 0.0237, 0.4214, 0.2442]], "relaxed_in": "r²SCAN", "starting_structure": "a calculated one from the Materials Project"}, "ground_state": {"method": "r²SCAN", "program": "our DFT code", "energy_above_hull_meV_per_atom": 0, "magnetic_order": "none"}, "notes_on_the_results": {"notes": ["As the Fermi level rises through the gap, the defect's charge goes from +1 to 0, then −1. (+1/0) lies 9.23 eV above the valence-band top and 4.00 eV below the conduction-band bottom. (0/−1) lies 9.96 eV above the valence-band top and 3.27 eV below the conduction-band bottom.", "Counting from the valence-band top, the study from r²SCAN's energies, in HSE06's gap of 8.1 eV, has (+1/0) at 5.43 eV; (0/−1) at 6.09 eV. That puts (+1/0) 2.72 eV and (0/−1) 2.06 eV below HSE06's conduction-band bottom.", "At a charge of +1, its nearest Sn (at first 1.97 Å away) moves about 0.3 Å outwards, and its nearest Ca (at first 2.25 Å away) moves about 0.4 Å outwards. At a charge of 0, with one unpaired electron and 62% of the atoms' spin on one Sn, its nearest Sn (at first 1.97 Å away) moves about 0.1 Å inwards, and its nearest Ca (at first 2.25 Å away) moves about 0.15 Å outwards. At a charge of −1, its nearest Sn (at first 1.97 Å away) moves about 0.45 Å inwards, and its nearest Ca (at first 2.25 Å away) moves about 0.1 Å inwards.", "At a charge of 0, DD-RSH-CAM leaves a force of 1.3 eV/Å, net of any in the perfect cell, on an atom, so that state might gain up to some tenths of an eV by relaxing."]}, "run_times": {"this_property": ["Our DFT code, r²SCAN DFPT permittivity and Born charges with their ground state (8 atoms, 4×4×4 k-mesh, further k-points of its own for the field's response): 18 s on 4 vCPUs (AMD EPYC).", "Our DFT code, RPA@r²SCAN dielectric matrix at one q-point with its ground state (8 atoms, 4 k-points, 1,228 empty bands, 150 eV screening cutoff): 9 s on 16 vCPUs (AMD EPYC).", "Our DFT code, DD-RSH-CAM single point (8 atoms, 50 k-points): 19 s on 16 vCPUs (AMD EPYC).", "Our DFT code, r²SCAN single point (8 atoms, 4×4×4 k-mesh): 5 s on 4 vCPUs (AMD EPYC).", "Our DFT code, HSE06 single point (8 atoms, 50 k-points): 15 s on 16 vCPUs (AMD EPYC).", "Our DFT code, r²SCAN single point with band energies (8 atoms, 5×5×5 k-mesh, bands at 4 k-points): 6 s on 4 vCPUs (AMD EPYC).", "Our DFT code, r²SCAN DFPT Γ-point phonons, permittivity and Born charges with their ground state (8 atoms, 4×4×4 k-mesh, further k-points of its own for the field's response): 10 s on 16 vCPUs (AMD EPYC).", "pydefect, finite-size charge corrections, 8 runs: 2 to 3 s each on 4 vCPUs, summing to 18 s.", "Its runs, timed or not, include those on the perfect crystal, and the semilocal search for the defect's structures."]}}